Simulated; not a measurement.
{"film": "amorphous In–Ga–Zn oxide (In:Ga:Zn = 2:2:1)", "defect": "one added H", "method": "Plane-wave PAW DFT in VASP 6.6.1, with the potentials In_d, Ga_d_GW, Zn, O and H, at 450 eV, in a periodic amorphous cell of about 72 metal atoms, made self-consistent at the one k-point (¼, ¼, ¼). Each run begins with a rough one in PBEsol, which in a charged cell gives a BRMIX warning, as it starts from neutral atoms. Every run is a single point at a structure that r²SCAN relaxed in our DFT code, in a cell that a learned potential had quenched. A defect's structure is a minimum from a search about one site. It needn't be the lowest there, nor its charge the stable one. The cell has one defect for about 100 O, and a uniform background cancels any charge. Its O are matched to the perfect film's by the least movement, which also names any vacant site, and a distance from the defect is from the nearest of that site and its H. r²SCAN and LAK are meta-GGAs, and HSE06 is a screened hybrid. A shift is a core electron's binding energy, as XPS sees it, less its element's mean in the perfect cell. An initial-state shift has no hole, and is that of the depth of r²SCAN's 1s level, for the metals too. A shift with the hole comes from the cost in total energy of taking an electron from one atom's O 1s, In 3d, Ga 2p or Zn 2p shell and out of the cell, while the valence electrons relax, without spin, and the atoms and the other core electrons are held. That cost less the 1s level's depth is set against its mean over eight O, or two atoms of that metal, drawn at random from the perfect cell, and the difference is added to the initial-state shift. A defect's cell is aligned with the perfect one on the levels of the half of the atoms that lie furthest from the defect. The atoms described are any hydroxyl's O, the nearest metal to any H on metal and, where electrons are trapped, the nearby metal or pair of metals whose spheres gain most s electrons in r²SCAN. Beside an H, those must also match the metals that hold the electrons in our DFT code. If that leaves no O or no metal, the most changed one is added, which is that within 4 Å whose 1s level the defect moves most, up or down. In, Ga and Zn count as bonded to O within 2.65, 2.35 and 2.5 Å, and to H within 2.45, 2.2 and 2.25, and H to O within 1.3.", "film's_making": "The film is modelled by 8 cubic, periodic and stoichiometric cells of 168 atoms, with no surface and no hydrogen of their own. A learned potential cooled each from a melt, at 10 K/ps from 1,900 to 700 K, at no pressure. r²SCAN relaxed the cells to zero pressure, though a cube keeps a shear stress of about 1 GPa, and aged them: it put a vacancy (neutral, and +2) or a proton at each O, or a hydride beside each metal atom, relaxed, undid that and relaxed again, and kept any form that was over 0.04 eV lower with no O–O or metal–metal bond. A wider search can still find lower ones. A sputtered or ALD film isn't made so, and its structure may differ.", "known_errors": "An initial-state shift can have the wrong sign beside a defect: in our first 450 or so defects, r²SCAN's hole added 0.4 to 1.0 eV at a hydroxyl, and took 0.3 to 1.0 eV from a metal with trapped electrons, 0.2 ± 0.1 from a hydride's metal and 0.1 ± 0.2 from an O beside a vacancy. Beside a charged defect that was alone, with no free carriers, the shifts would be roughly 0.2 eV higher for each positive charge and lower for each negative one, which can be 100% of them, and that isn't added. The few drawn atoms leave the zero of the shifts with a hole unsure by about 0.04 eV, or 8% of a shift of 0.5 eV. In five defects' cells, a cutoff of 600 eV or four k-points moved r²SCAN's shifts by at most 0.01 eV, or 2% of their mean size. Between gases, such shifts were within about 5% of those of PySCF with all electrons, though each metal had only two or three gases. No larger cell was tried, and no second code has repeated a film.", "lab_check": "Against hydroxyls' measured O 1s shifts in eight crystalline hydroxides and oxyhydroxides, r²SCAN's were 14% (0.16 eV) off on average, mostly too small, which passes our bar of 25%. LAK's and HSE06's were 12% off. In amorphous InGaZnO₄, ZnGa₂O₄ and ZnAl₂O₄, seven separations of O 1s from a metal's line, less the same in that metal's own oxide, were 92% (0.23 eV) off in r²SCAN, which misses that bar, though the sources themselves scatter by 0.1 to 0.3 eV. The shifts of metal–metal bonds in GaSe and InSe had the right sign and were 33% too small, but are too few for a test. No shift at a vacancy or a hydride was checked.", "series": "XPS shifts: added H atoms in amorphous In–Ga–Zn oxide (In:Ga:Zn = 2:2:1)", "cell": {"name": "cell 4, site 114", "atoms_with_no_defect": "In28 Ga28 Zn14 O98", "side_Å": 13.07, "film's_density_g/cm³": 5.88}, "charge": "+1", "hydrogen_is": "a hydroxyl", "atoms_within_4_Å_of_the_defect_or_described_below,_by_their_numbers_in_this_cell,_xyz_in_Å": "H 168: 0.00 0.00 0.00; O 99: 0.59 -0.15 0.80; O 165: -0.73 0.37 -1.24; Ga 47: -0.18 2.09 -0.87; Ga 46: -0.06 -1.65 1.58; Zn 69: 0.42 -0.90 -2.15; Zn 61: -2.38 -0.39 -0.64; O 130: -1.44 -2.08 0.39; In 21: 2.55 0.53 0.33; O 92: 1.67 2.01 -0.83; O 155: -0.55 2.79 0.79; O 77: 2.37 -0.98 -1.53; O 133: -2.95 1.60 0.06; O 114: -0.20 -0.97 3.30; O 156: -0.27 -2.72 -2.20; O 73: 2.10 1.56 2.40; Ga 31: 0.64 2.72 2.22; O 109: 3.16 -1.34 1.05; O 118: 1.20 0.38 -3.53; O 74: -0.18 2.72 -2.66; O 105: 0.74 -3.21 2.08; Ga 37: 3.19 -2.29 -0.50", "about_this_form": ["The film doesn't go back once this defect is undone, so its changes include a lasting rearrangement."], "atoms": [{"line": "O 1s of atom 99", "is": "a hydroxyl's O", "neighbours_(and_how_many_O_each_metal_has)": "Ga at 1.82 Å (4 O), In at 2.13 Å (6 O); H at 1.010 Å", "from_the_defect_Å": 1.01, "in_the_perfect_film": "Ga at 1.82 Å (4 O), Ga at 1.97 Å (4 O), In at 2.13 Å (6 O), Zn at 2.30 Å (5 O)", "moved_from_there_Å": 0.39, "initial-state_shift_in_r²SCAN_eV": 0.3, "of_which_the_change_from_the_perfect_film_eV": 0.22, "shift_with_the_hole_eV": {"r²SCAN": 0.99, "LAK": 1.11, "HSE06": 1.0}}, {"line": "Ga 2p of atom 31", "is": "the most changed metal within 4 Å", "neighbours": "O at 1.85, 1.87, 1.87 and 1.88 Å; nearest metal In at 3.17 Å", "from_the_defect_Å": 3.57, "in_the_perfect_film": "O at 1.84, 1.85, 1.85 and 1.87 Å; nearest metal Ga at 3.09 Å", "moved_from_there_Å": 0.13, "initial-state_shift_in_r²SCAN_eV": 0.46, "of_which_the_change_from_the_perfect_film_eV": 0.12, "shift_with_the_hole_eV": {"r²SCAN": 0.45, "LAK": 0.45, "HSE06": 0.48}}], "other_atoms_within_4_Å": {"columns": "the atom (and its neighbours), its distance from the defect in Å, its initial-state shift in r²SCAN, and the change in that from the perfect film, in eV", "rows": ["O 165 (GaZn2, was GaZn3) 1.49 -0.05 -0.03", "Ga 47 (4 O) 2.27 0.34 0.10", "Ga 46 (4 O) 2.29 0.12 -0.04", "Zn 69 (4 O, was 5 O) 2.36 0.24 0.11", "Zn 61 (5 O) 2.50 -0.08 -0.09", "O 130 (InGa2Zn) 2.56 0.09 -0.08", "In 21 (6 O) 2.63 -0.15 -0.04", "O 92 (In2Ga) 2.74 -0.08 0.15", "O 155 (Ga2Zn) 2.95 0.39 0.00", "O 77 (In2GaZn) 2.99 0.07 0.09", "O 133 (InGaZn2) 3.36 -0.09 -0.12", "O 114 (InGa2) 3.45 -0.02 -0.15", "O 156 (InGaZn2) 3.51 0.12 -0.02", "O 73 (In3Ga) 3.55 0.67 -0.11", "O 109 (In2Ga) 3.59 -0.25 -0.09", "O 118 (In2Zn2) 3.75 -0.08 0.43", "O 74 (InGa2Zn, was InGaZn) 3.81 0.79 0.71", "O 105 (In3Ga) 3.89 0.18 0.10", "Ga 37 (4 O) 3.96 -0.20 -0.05"]}, "initial-state_shifts_in_r²SCAN_of_the_cell's_97_O_other_than_a_hydroxyl's": {"mean_change_from_the_perfect_film_of_the_13_within_4_Å_eV": 0.07, "greatest_eV": {"here": 0.86, "at_the_same_sites_in_the_perfect_film": 0.83}, "number_over_+0.8_eV": {"here": 1, "at_the_same_sites_in_the_perfect_film": 1}}, "rough_addition_to_the_shifts_beside_the_defect_if_it_were_alone,_with_no_background_or_free_carriers,_as_a_point_charge_in_the_film's_calculated_static_permittivity_eV": 0.21, "mean_seconds_for_one_hole_on_16_vCPUs,_with_the_last_two_starting_from_r²SCAN's_orbitals": {"the start in PBEsol": 252, "r²SCAN": 434, "LAK": 486, "HSE06": 2918}, "run_times": ["r²SCAN ground state, with core levels and field gradients, in VASP, 2 runs (168 to 169 atoms): 670 to 704 s each on 16 vCPUs (AMD EPYC).", "single points with a core hole in r²SCAN, then LAK, then HSE06, in VASP, 2 runs (169 atoms): 3,302 to 4,884 s each on 16 vCPUs (AMD EPYC, Intel Xeon).", "LAK ground state, with core levels and field gradients, in VASP (169 atoms): 1,055 s on 16 vCPUs (Intel Xeon).", "HSE06 ground state, with core levels and field gradients, in VASP (169 atoms): 2,571 s on 16 vCPUs (Intel Xeon)."]}